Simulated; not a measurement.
{"material": "amorphous Al₈₂Hf₁₈ oxynitride with 48% N", "nominal_atomic_percent": {"Al": 35.93, "Hf": 7.89, "N": 26.97, "O": 29.22}, "how_its_cells_were_made": "The learned potential PET-MAD-S 1.6 cooled 6 melts of about 100 atoms (starting temperature 3700 to 4400 K) at 81 to 260 K/ps, with its pressure corrected to DFT's, to 45% of their starting temperature, and then to 300 K in a few ps. VASP, in r²SCAN+rVV10 without spin, then relaxed each glass's atoms and volume at 0 K. Springs kept the hot anions from pairing. So fast a quench leaves more disorder than a real glass has, and the composition may really crystallise or unmix.", "cells": 6, "density": {"method": "The volume that VASP's r²SCAN+rVV10 gave after the learned potential's quench.", "known_error": "It was 4% from the measured density (root mean square) in 45 oxide glasses and dense films.", "g_per_cm3": 4.67}, "thermal_conductivity": {"method": "Calculated by the harmonic theory of Allen and Feldman, in r²SCAN+rVV10 without spin, by our plane-wave PAW DFT code. That relaxed each cell's atoms again at its volume, to 0.003 eV/Å, and found its force constants by perturbation theory, at 500 eV and Γ. They were interpolated to 4×4×4 wavevectors, with the long-ranged forces of the Born charges. A mode's diffusivity sums its couplings to the others by the heat flux, and we gave that sum's delta function a Gaussian's standard deviation of 1.4 to 1.6 meV, which is four spacings of the lower half of the modes. The modes have Bose–Einstein statistics, and the structure is frozen at every temperature. Anharmonicity, the long free paths of sound waves, any electrons' heat and a film's interfaces are left out.", "known_error": "It usually reads low, and it failed its check on films. For about 55 bulk oxide glasses at room temperature, it gave a median 0.8 of the measured value, and 0.65 to 1.1 for eight in ten. About a quarter of those were measured as diffusivities, which we multiplied by our own heat capacities. For 19 oxide and nitride films the median was 0.8 too, but that range was 0.5 to 1.6, and it predicted the changes between one laboratory's films no better than assuming none. In–Zn and In–Ga–Zn oxides read 0.45 to 0.75, and no oxide of Hf or Zr could be checked. Other temperatures are nearly unchecked, and the cold values can be much lower still, as Si₃N₄'s was at 100 K.", "numerical_tests": "In tests on three to fourteen oxide cells each, other k-points, a higher cutoff or HSE06 moved the value at 300 K by under 2%. Twice the atoms moved Al₂O₃'s by 2%, and SiO₂'s by −1 ± 8%. VASP's force constants, with our own sum, agreed within 3% in two cells.", "at_300_k_w_per_m_k": 1.09, "its_standard_error_over_the_cells": 0.02, "by_cell_at_300_k_w_per_m_k": {"1": 1.04, "2": 1.08, "3": 1.04, "4": 1.09, "5": 1.11, "6": 1.17}, "thermal_diffusivity_at_300_k_mm2_per_s": 0.458, "by_temperature_w_per_m_k": {"100 K": 0.401, "150 K": 0.644, "200 K": 0.837, "250 K": 0.982, "300 K": 1.09, "400 K": 1.23, "500 K": 1.31, "600 K": 1.36}}, "minimum_thermal_conductivity": {"method": "Cahill and Pohl's formula, for comparison, with the speeds of sound from Voigt's averages of VASP's r²SCAN+rVV10 elastic constants. For those a learned potential proposed how the ions follow a strain.", "known_error": "For about 75 oxides and nitrides, the value at 300 K was a median 1.0 times the measured one, and 0.7 to 1.6 for eight in ten. Such cells' Young's moduli average about a fifth under the measured ones, so the speeds are probably a tenth low.", "longitudinal_and_transverse_speeds_km_per_s": [7.21, 3.91], "at_300_k_w_per_m_k": 1.3, "at_high_temperature_w_per_m_k": 1.6}, "thermodynamics": {"method": "Our harmonic sums over the same r²SCAN+rVV10 modes of our DFT code, at constant volume.", "known_error": "They weren't checked against measurements. They leave out anharmonicity, expansion, the glass transition and the configurational entropy.", "heat_capacity_j_per_g_k": {"100 K": 0.156, "150 K": 0.266, "200 K": 0.364, "250 K": 0.445, "300 K": 0.509, "400 K": 0.597, "500 K": 0.65, "600 K": 0.684}, "vibrational_entropy_at_300_k_j_per_k_and_mole_of_atoms": 14.2, "zero_point_energy_mev_per_atom": 87.8}, "vibrations": {"method": "Our sums over the same harmonic r²SCAN+rVV10 modes and Allen–Feldman diffusivities of our DFT code, with the cells pooled. A participation ratio is 1 where all atoms share a mode's energy equally.", "known_error": "They weren't checked against measurements. In four cells of various glasses, VASP's wavenumbers agreed within about 5 cm⁻¹ (root mean square). So small a cell describes the lowest band poorly, and overstates a localised mode's participation ratio.", "columns": ["per cent of the modes", "their mean diffusivity in mm²/s", "per cent of the conductivity at 300 K", "their mean participation ratio at Γ", "per cent of the infrared intensity at Γ, by the Born charges of every cell"], "by_wavenumber_per_cm": {"0 to 100": [4.1, 0.749, 10.2, 0.11, 0.4], "100 to 200": [11.0, 0.475, 16.6, 0.29, 2.5], "200 to 300": [13.8, 0.557, 22.7, 0.44, 4.2], "300 to 400": [13.8, 0.535, 19.5, 0.44, 8.1], "400 to 500": [12.5, 0.45, 12.9, 0.43, 11.3], "500 to 600": [12.4, 0.336, 8.1, 0.38, 18.0], "600 to 700": [11.0, 0.264, 4.6, 0.31, 26.6], "700 to 800": [10.3, 0.249, 3.2, 0.26, 18.1], "800 to 900": [7.7, 0.24, 1.8, 0.2, 7.8], "900 to 1000": [3.1, 0.172, 0.4, 0.08, 2.7], "1000 to 1100": [0.2, 0.037, 0.0, 0.02, 0.3]}}, "dielectric_response": {"method": "Perturbation theory in r²SCAN+rVV10 by our DFT code, on a shifted 2×2×2 mesh, with the ions' part from the harmonic modes at Γ. One soft mode can dominate that part in a cell, so these are medians over every cell.", "known_error": "These weren't themselves checked against measurements. In 356 oxide cells both constants were a median 2% above those of a method in VASP, whose static constant erred by about 25% against measured oxides. That one was 1.6 to 1.8 times too high for five of nine films with much La or Zr, and only 0.4 to 0.6 of the four highest measured constants, those of Nb₂O₅, SrTa₂O₆, LaLuO₃ and a bismuth borate.", "electronic_dielectric_constant": 4.02, "static_dielectric_constant": 11.7, "mean_born_charges_e": {"Al": 2.71, "Hf": 4.36, "N": -2.53, "O": -2.18}}, "notes_on_the_results": {"remarks": ["1 of the 6 melts showed Bragg peaks at first, and ended amorphous only when cooled again, faster."]}, "run_times": ["r²SCAN+rVV10 relaxation, perturbation theory with a field and Allen–Feldman sums in our DFT code, 6 runs (96 to 105 atoms): 373 to 480 s each on 16 vCPUs (AMD EPYC)."]}